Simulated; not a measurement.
{"formula": "Ba5RhAu2", "space_group": "Pbam", "property": "Mössbauer parameters", "of": {"nucleus": "197Au"}, "method": {"name": "r²SCAN", "program": "dft", "known_error": "Those of linear gold(I) were 11 to 38% too small, and those of square-planar gold(III) up to 1.9 mm/s off, most of all where the measured one is near zero."}, "notes": ["Spin–orbit coupling is left out, which can move the gradients at and beside Au. In our tests it moved some heavy elements' by next to nothing, and Bi's in Bi₂Se₃ by over half.", "The line was fitted to shifts from −1.47 to +2.45 mm/s, so one outside that range may be further off."], "values": {"sites": {"Au": {"isomer_shift_mm_per_s": null, "quadrupole_splitting_mm_per_s": -1.19, "Vzz_1e21_V_per_m2": -11.0, "asymmetry": 0.38, "Vzz_axis": "at 79° to its shortest bond (to Ba)"}}}, "structure": {"cell": {"a": 9.233, "b": 13.681, "c": 4.722}, "sites": [["Ba", "2a", 0, 0, 0], ["Ba", "4g", 0.159, 0.3078, 0], ["Ba", "4h", 0.169, 0.5857, 0.5], ["Rh", "2c", 0, 0.5, 0], ["Au", "4h", 0.0465, 0.8278, 0.5]], "relaxed_in": "r²SCAN", "starting_structure": "a guess, made by putting other elements into another crystal's structure, and relaxing or resizing it with learned potentials"}, "ground_state": {"method": "r²SCAN", "program": "dft", "energy_above_hull_meV_per_atom": 0, "magnetic_order": "none"}, "notes_on_the_results": {"notes": ["The parameters are for atoms at rest. Velocities are for the γ ray of 77.3 keV. The splitting has the sign of eQVzz, for the ground level's tabulated quadrupole moment Q of +547 mb (Stone, IAEA, INDC(NDS)-0833, 2021).", "At Au the isomer shift comes out as +7.12 mm/s.", "By Löwdin's projections in the DFT code, Au's d orbitals hold 9.73 electrons, and dxy + dx²−y² − (dxz + dyz)/2 − dz² is −0.01, with z along the axis of Vzz. These counts move charge from anions to cations, so they compare only between sites with like neighbours, and to about 0.03 electron. A positive imbalance makes Vzz more positive, but uneven p orbitals, which aren't counted, often outweigh it.", "The isomer shift is against a source in Pt, from the density at the nucleus by a straight line that is fitted to the measured shifts of 12 sites. It misses those by nearly a fifth of their range, so the shift isn't given as a value."]}, "run_times": {"this_property": ["r²SCAN single point with electric field gradients (16 atoms, 336 k-points): 3.3 min on 4 vCPUs (Intel Xeon).", "r²SCAN single point with electric field gradients on a coarser k-mesh as a check (16 atoms, 162 k-points): 4.1 min on 4 vCPUs (Intel Xeon).", "r²SCAN single point (16 atoms, 162 k-points): 31 s on 16 vCPUs (AMD EPYC).", "Together these used 38 vCPU-minutes."]}}